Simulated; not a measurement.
{"formula": "HfFe4Ni15", "space_group": "P4/mmm", "property": "magnetic moments under pressure", "method": {"name": "r²SCAN, from cells of slightly less and more volume with the shape and atoms relaxed, at 0 K", "program": "dft", "known_error": "In our tests of r²SCAN on three strongly magnetic metals, the net moment's fall with pressure was within 12% of the measured one in two of them, but three times too small in YFe₂, and in 29 crystals whose d ln m/d ln V was 1 or more, another meta-GGA found no magnetic order in half, and typically differed by a factor of two in the rest."}, "notes": ["The values leave out spin–orbit coupling.", "The remaining notes are on the crystal's structure and ground state.", "r²SCAN puts the magnetic metals Cr, Fe and Co too low in energy beside many of their compounds, so one that has been made can seem unstable, most of all where that element is among its competing phases.", "r²SCAN can give a metal moments that are too large, or that the real one lacks, and can choose the wrong order."], "caution": "The crystal's structure or ground state is in some doubt; see the notes after the results.", "structure": {"cell": {"a": 3.561, "c": 17.703}, "sites": [["Hf", "1a", 0, 0, 0], ["Fe", "2g", 0, 0, 0.2071], ["Fe", "2g", 0, 0, 0.4022], ["Ni", "1c", 0.5, 0.5, 0], ["Ni", "2e", 0, 0.5, 0.5], ["Ni", "2h", 0.5, 0.5, 0.206], ["Ni", "2h", 0.5, 0.5, 0.4022], ["Ni", "4i", 0, 0.5, 0.1094], ["Ni", "4i", 0, 0.5, 0.3043]], "relaxed_in": "r²SCAN", "starting_structure": "a calculated one from the Alexandria database"}, "values": {"log_moment_slope_with_log_volume": 0.51, "hydrostatic_bulk_modulus_GPa": 207}, "ground_state": {"method": "r²SCAN", "program": "dft", "energy_above_hull_meV_per_atom": 25, "magnetic_order": "ferromagnetic", "kind_of_order_is_decided_in_this_method": false}, "notes_on_the_results": {"notes": ["With 2% less and more volume (steps of 0.02 in ln V), and the shape and atoms relaxed, in the same magnetic order, the pressure changes by +4.33 and −3.96 GPa, which is a bulk modulus of 207 GPa. Each 1% of volume changes a by 0.33% and c by 0.34%.", "The integral of the spin density's size, which is 1.28 μB per atom, changes by −1.06% when squeezed and by +0.99% when stretched, so d ln m/d ln V is 0.51. The net moment changes by −0.171 and +0.148 μB per formula unit.", "The remaining notes are on the crystal's structure and ground state.", "The magnetic order is undecided, since the lowest states are too close to rank with confidence."]}, "run_times": {"this_property": ["r²SCAN relaxation in a fixed cell, 5 runs (20 atoms, 392 k-points, spin-polarised): from 25 s (1 step) to 80 s (3 steps) on 16 vCPUs, summing to 4.4 min."]}}